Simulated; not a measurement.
{"formula": "Rb2Sr(TeO3)2", "space_group": "R-3m", "property": "relaxed structure and formation energy", "method": {"name": "r²SCAN", "program": "dft", "known_error": "On oxides and halides in our tests, it missed measured formation enthalpies by 0.07 eV per atom and volumes by 1% on average. Its competing phases and elements may have used any of our builds. Put on one zero, their energies agreed within 0.13 meV per atom in nine of ten, but about one magnetic run in fifty ended in another state."}, "notes": ["A learned potential took the relaxation's first steps, and DFT finished it. No distortion of lower symmetry was looked for, except any that an order of spins or orbitals brings, so the crystal may be unstable against one.", "The values with spin–orbit coupling rest on a further run, with no atom moved. All the others leave it out.", "The hull is built from a list of measured and predicted phases of these elements, in the same method. Most of those were relaxed by a learned potential and then loosely by DFT, which in a few left the potential's cell as it was.", "The formation energy is relative to bcc Rb, fcc Sr (ferromagnetic in r²SCAN, unlike the real metal; the moments lower that metal by about 8 meV per Sr atom), trigonal Te and O₂ molecules.", "Our list of phases has no other structure of this formula, so none was compared.", "The gap in r²SCAN is typically 20 to 30% too narrow, by our tests."], "values": {"formation_energy_eV_per_atom": -1.815, "energy_above_hull_meV_per_atom": 22, "cohesive_energy_eV_per_atom": 4.08, "band_gap_eV": 3.99, "gap_is_direct": false, "least_direct_gap_eV": 4.04, "density_g_per_cm3": 4.46, "volume_Å3_per_atom": 20.65, "magnetic_order": "none", "formation_energy_with_spin_orbit_eV_per_atom": -1.805, "band_gap_with_spin_orbit_eV": 3.99, "least_direct_gap_with_spin_orbit_eV": 4.04, "dimensions_of_bonding": 3, "is_polar": false, "nearest_neighbours_Å": {"Te–O": 1.86, "Sr–O": 2.52, "Rb–O": 2.93}, "neighbours": {"Rb": "9 O (3 at 2.93 and 6 at 3.36 Å), 3 Rb at 3.72 Å and 1 Te at 3.76 Å [3 more Te at 4.13 Å]", "Sr": "6 O at 2.52 Å [SrO₆ octahedron, angles 82 to 98°]", "Te": "3 O at 1.86 Å and 1 Rb at 3.76 Å", "O": "1 Te at 1.86 Å, 1 Sr at 2.52 Å and 3 Rb (1 at 2.93 and 2 at 3.36 Å)"}, "shortest_distances_of_other_pairs_Å": {"Rb–Sr": 3.87}, "lowest_mixture_of_other_formulas": [{"formula": "Rb2TeO3", "space_group": "P-3", "share_of_atoms": 0.545, "formation_energy_eV_per_atom": -1.612, "structure_is_by_analogy": true}, {"formula": "SrTeO3", "space_group": "P2_1/c", "share_of_atoms": 0.455, "formation_energy_eV_per_atom": -2.106, "structure_is_from": "the Materials Project"}], "energy_above_that_mixture_meV_per_atom": 22}, "structure": {"cell": {"a": 6.225, "c": 20.302}, "sites": [["Rb", "6c", 0, 0, 0.1906], ["Sr", "3a", 0, 0, 0], ["Te", "6c", 0, 0, 0.3757], ["O", "18h", 0.1563, 0.8437, 0.5856]], "relaxed_in": "r²SCAN", "before_relaxation": {"source": "a calculated one, made by putting other elements into a structure from the Materials Project or the Crystallography Open Database and relaxing it with the learned potential PET-OMat", "space_group": "R-3m", "cell": {"a": 6.334, "c": 20.614}, "sites": [["Rb", "6c", 0, 0, 0.1906], ["Sr", "3a", 0, 0, 0], ["Te", "6c", 0, 0, 0.3748], ["O", "18h", 0.1562, 0.8438, 0.5871]]}}, "notes_on_the_results": {"notes": ["Through its 6 O, Sr shares corners with 6 Te. Through its 3 O, Te shares corners with 3 Sr. That count leaves out Rb.", "No moments survive from a start with parallel spins.", "The band gap is indirect, from the zone-boundary point k = (0, 0.5, 1) to a point near k = (0.32, 0.3, 0.05). The least direct gap lies at a point near k = (0.32, 0.35, 0.31). Here k is in the reciprocal axes of the conventional cell."]}, "run_times": {"relaxation_and_ground_state": ["r²SCAN single point, 3 runs (11 atoms): from 4 s (25 k-points) to 10 s (50 k-points, spin-polarised) on 4 vCPUs, summing to 20 s.", "r²SCAN relaxation (11 atoms, 50 k-points, 5 steps): 9 s on 4 vCPUs (Intel Xeon).", "r²SCAN single point with band energies, 3 runs (11 atoms, 50 k-points): from 8 s (bands at 36 k-points) to 10 s (bands at 50 k-points) on 4 vCPUs, summing to 27 s.", "r²SCAN+SOC single point with band energies (11 atoms, 25 k-points, bands at 12 k-points): 5 s on 16 vCPUs (Intel Xeon).", "Together these used 5.1 vCPU-minutes."]}}